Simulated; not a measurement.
{"formula": "FeIr8", "space_group": "I4/mmm", "property": "Mössbauer parameters", "of": {"nucleus": "193Ir"}, "method": {"name": "r²SCAN", "program": "our DFT code", "known_error": "In our tests its isomer shifts missed 7 measured ones by 0.12 mm/s on average, of a range of 2.5, but none was in an alloy."}, "notes": ["The parameters are for atoms at rest. They are calculated with harder PAW data than usual. Velocities are for the γ ray of 73 keV. The splitting has the sign of eQVzz, for the ground level's tabulated quadrupole moment Q of +751 mb (Stone, IAEA, INDC(NDS)-0833, 2021). A site's number counts its element's sites in the structure's order.", "The hyperfine field rests on the calculated magnetic order, leaves out its orbital and dipolar parts, which can be as large, and isn't given as a value. It has hardly been tested at this nucleus, and may be several times off.", "The isomer shift is against Ir metal, from the density at the nucleus by a straight line that is fitted to the measured shifts of 7 sites. So few sites make the known error itself unsure, and five of them are complex ions, which we calculated in salts of our own choice. We have compared this nucleus's splitting with measurement in only one oxide, where they agreed.", "Spin–orbit coupling is left out, which can move the gradients at and beside Ir. In our tests it moved some heavy elements' by next to nothing, and Bi's in Bi₂Se₃ by over half.", "The gradients are those of the magnetic state, whose order, uneven filling of the orbitals or slight distortion can give a site a gradient or an asymmetry that the structure's symmetry forbids.", "In our repeats, our DFT code's and VASP's largest splittings of this nucleus differed by over a quarter in 8 of 34 crystals.", "Where the asymmetry is near 1, the signs and Vzz's axis say little.", "The remaining notes are on the crystal's structure and ground state.", "r²SCAN puts the magnetic metals Cr, Fe and Co too low in energy beside many of their compounds, so one that has been made can seem unstable, most of all where that element is among its competing phases.", "r²SCAN can give a metal moments that are too large, or that the real one lacks, and can choose the wrong order."], "values": {"sites": {"Ir1": {"isomer_shift_mm_per_s": 0.2, "contact_hyperfine_field_T": null}, "Ir2": {"isomer_shift_mm_per_s": 0.14, "contact_hyperfine_field_T": null}}, "mean_isomer_shift_mm_per_s": 0.17}, "structure": {"cell": {"a": 8.118, "c": 3.827}, "sites": [["Fe", "2a", 0, 0, 0], ["Ir", "8h", 0.3344, 0.3344, 0], ["Ir", "8i", 0.3325, 0, 0]], "relaxed_in": "r²SCAN", "starting_structure": "a calculated one from the Alexandria database"}, "ground_state": {"method": "r²SCAN", "program": "our DFT code", "energy_above_hull_meV_per_atom": 38, "magnetic_order": "ferromagnetic"}, "notes_on_the_results": {"notes": ["At Ir1 the calculation gives a contact hyperfine field of −18.0 T, counted as positive along the crystal's net spin moment.", "At Ir2 the calculation gives a contact hyperfine field of −17.5 T, counted as positive along the crystal's net spin moment.", "By Löwdin's projections, Ir1's d orbitals hold 7.88 electrons, and dxy + dx²−y² − (dxz + dyz)/2 − dz² is +0.02, with z along the axis of Vzz; Ir2's d orbitals hold 7.89 electrons, and dxy + dx²−y² − (dxz + dyz)/2 − dz² is −0.03, with z along the axis of Vzz. These counts move charge from anions to cations, so they compare only between sites with like neighbours, and to about 0.03 electron. A positive imbalance makes Vzz more positive, but uneven p orbitals, which aren't counted, often outweigh it."]}, "run_times": {"this_property": ["Our DFT code, r²SCAN single point with electric field gradients, 2 runs (9 atoms, spin-polarised, 800 eV cutoff): 2.1 min (1,536 k-points) and 3.8 min (3,000 k-points) on 16 vCPUs (AMD EPYC).", "Our DFT code, r²SCAN single point (9 atoms, 648 k-points, spin-polarised): 88 s on 4 vCPUs (AMD EPYC).", "Together these used 1.7 vCPU-hours."]}}